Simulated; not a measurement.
{"formula": "La2Ga2Al", "space_group": "P4/mbm", "property": "orbital make-up of the electronic states", "method": {"name": "r²SCAN, with Löwdin's projections of the states", "program": "our DFT code", "known_error": "In our tests on 61 crystals, our DFT code and VASP agreed within 0.05 eV on a centre and 1 point on a share nine times in ten, but another choice of orbitals often changes a share by 10 to 60% of itself, and typically moves a centre by 0.1 eV, or by 0.3 for an early metal's d and 0.7 for a metal's p."}, "notes": ["Our DFT code projects the states on free atoms' orbitals, made orthogonal by Löwdin's method, and our own script averages over energy, so counts and shares are approximate.", "A shell's centre is the mean energy of the middle 80% of its filled states, over all its element's atoms, and its marks are the means around their 10% and 90% points. Its count includes its share of the bonds, so a formally empty shell has one too.", "Energies are from the Fermi level, and states are counted down to −12 eV, or −17 for La 5d, Ga 4s, Ga 4p and Al 3p. A shell may have gaps between its marks, so its centre is a mean and needn't be a level. Weight in a distant band can pull a mark far out, and the centre too.", "Densities of states are of both spins, and are converged to about 5%, except beside narrow peaks and in dips. Those at the Fermi level are averaged over about 0.1 eV, so beside a steep edge they take in its tail.", "The rest of the states lies in shells that aren't named, such as most elements' outer s, or in no orbital, as between the atoms. Most metals' empty p shells aren't projected on, so their neighbours' counts and shares take in part of that weight.", "The d shell of La is wide enough to take in part of the neighbours' states, so its weight in the filled states and at the Fermi level can be too high.", "The f shell of La is empty in the free atom, so its count is mixed in from other states, and its weight in the filled states and at the Fermi level depends much on the projection."], "values": {"filled_shells": {"La 5d": {"electrons_per_atom": 2.1, "centre_eV": -1.75, "lower_mark_eV": -5.9, "upper_mark_eV": -0.3}, "La 4f": {"electrons_per_atom": 0.1, "centre_eV": -1.08, "lower_mark_eV": -3.9, "upper_mark_eV": -0.1}, "Ga 4s": {"electrons_per_atom": 1.1, "centre_eV": -6.0, "lower_mark_eV": -7.6, "upper_mark_eV": -2.7}, "Ga 4p": {"electrons_per_atom": 2.1, "centre_eV": -1.93, "lower_mark_eV": -5.9, "upper_mark_eV": -0.3}, "Al 3p": {"electrons_per_atom": 2.1, "centre_eV": -2.0, "lower_mark_eV": -6.1, "upper_mark_eV": -0.5}}, "states_at_the_fermi_level_per_eV_per_atom": 0.77, "mean_states_per_eV_per_atom_in_ranges_from_the_fermi_level": {"−1.5 to 0 eV": 0.83, "−0.3 to 0 eV": 0.67, "0 to 0.3 eV": 0.61, "0 to 1.5 eV": 0.56}, "shares_at_the_fermi_level_percent": {"La 5d": 46, "Ga 4p": 33, "Al 3p": 6, "La 4f": 5, "Ga 4s": 2, "the rest": 8}, "states_at_the_fermi_level_per_eV_per_atom_of_its_element": {"La 5d": 0.88, "La 4f": 0.097, "Ga 4s": 0.047, "Ga 4p": 0.63, "Al 3p": 0.25}}, "structure": {"cell": {"a": 7.273, "c": 4.764}, "sites": [["La", "4g", 0.1743, 0.6743, 0], ["Ga", "4h", 0.3728, 0.8728, 0.5], ["Al", "2b", 0, 0, 0.5]], "relaxed_in": "r²SCAN", "starting_structure": "a calculated one from the Alexandria database"}, "ground_state": {"method": "r²SCAN", "program": "our DFT code", "energy_above_hull_meV_per_atom": 76, "magnetic_order": "none"}, "notes_on_the_results": {"notes": ["Within 1.5 eV of the Fermi level the density of states, per eV and atom and averaged over about 0.1 eV, is highest (1.13) at −0.60 eV. It stays above half of that from −1.73 to +0.18 eV, which reaches beyond those 1.5 eV. Within 1.5 eV of the Fermi level it is lowest (0.35) at +0.75 eV.", "The remaining notes are on the crystal's structure and ground state.", "Another structure of this formula, one from Alexandria in space group C2/m, lies 49 meV per atom below the crystal."]}, "run_times": {"this_property": ["Our DFT code, r²SCAN single point with density of states (10 atoms, 200 k-points, 1,134-point k-mesh for the density of states): 23 s on 16 vCPUs (Intel Xeon)."]}}